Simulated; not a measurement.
{"formula": "Rb2ZnSnTe4", "space_group": "I-42m", "property": "relaxed structure and formation energy", "method": {"name": "r²SCAN+rVV10", "program": "dft"}, "notes": ["A learned potential took the relaxation's first steps, and DFT finished it. No distortion of lower symmetry was looked for, except any that an order of spins or orbitals brings, so the crystal may be unstable against one.", "The values with spin–orbit coupling rest on a further run, with no atom moved. All the others leave it out.", "The hull is built from a list of measured and predicted phases of these elements, in the same method. Most of those were relaxed by a learned potential and then loosely by DFT, which in a few left the potential's cell as it was.", "The formation energy is relative to bcc Rb, hcp Zn, grey Sn and trigonal Te.", "Our list of phases has no other structure of this formula, so none was compared.", "Without spin–orbit coupling, a narrow gap in r²SCAN+rVV10 of a compound of Sb, Te, Hg or Tl can be too wide as well as too narrow.", "With spin–orbit coupling a gap in r²SCAN+rVV10 is usually too narrow, so it needn't be nearer the real one than the gap without."], "values": {"formation_energy_eV_per_atom": -0.781, "energy_above_hull_meV_per_atom": 0, "cohesive_energy_eV_per_atom": 2.88, "band_gap_eV": 1.0, "gap_is_direct": false, "least_direct_gap_eV": 1.33, "density_g_per_cm3": 5.19, "volume_Å3_per_atom": 34.64, "magnetic_order": "none", "formation_energy_with_spin_orbit_eV_per_atom": -0.776, "band_gap_with_spin_orbit_eV": 0.78, "least_direct_gap_with_spin_orbit_eV": 1.33, "dimensions_of_bonding": 3, "is_polar": false, "nearest_neighbours_Å": {"Zn–Te": 2.71, "Sn–Te": 2.77, "Rb–Rb": 3.58}, "neighbours": {"Rb": "2 Rb at 3.58 Å and 8 Te (4 at 3.71 and 4 at 3.76 Å)", "Zn": "4 Te at 2.71 Å [ZnTe₄ tetrahedron, angles 100 to 115°]", "Sn": "4 Te at 2.77 Å [SnTe₄ tetrahedron, angles 97 to 116°]", "Te": "1 Zn at 2.71 Å, 1 Sn at 2.77 Å (Zn–Te–Sn 82°) and 4 Rb (2 at 3.71 and 2 at 3.76 Å)"}, "shortest_distances_of_other_pairs_Å": {"Zn–Sn": 3.58}, "lowest_mixture_of_other_formulas": [{"formula": "Rb2SnTe3", "space_group": "Cmce", "share_of_atoms": 0.75, "formation_energy_eV_per_atom": -0.848, "structure_is_by_analogy": true}, {"formula": "ZnTe", "space_group": "F-43m", "share_of_atoms": 0.25, "formation_energy_eV_per_atom": -0.534, "structure_is_from": "the Materials Project"}], "energy_above_that_mixture_meV_per_atom": -11}, "structure": {"cell": {"a": 8.793, "c": 7.169}, "sites": [["Rb", "4c", 0, 0.5, 0], ["Zn", "2a", 0, 0, 0], ["Sn", "2b", 0, 0, 0.5], ["Te", "8i", 0.1666, 0.1666, 0.2434]], "relaxed_in": "r²SCAN+rVV10", "before_relaxation": {"source": "a calculated one, made by putting other elements into a structure from the Materials Project or the Crystallography Open Database and relaxing it with the learned potential PET-OMat", "space_group": "I-42m", "cell": {"a": 9.025, "c": 7.336}, "sites": [["Rb", "4c", 0, 0.5, 0], ["Zn", "2a", 0, 0, 0], ["Sn", "2b", 0, 0, 0.5], ["Te", "8i", 0.1631, 0.1631, 0.2435]]}}, "notes_on_the_results": {"notes": ["Through its 4 Te, Zn shares edges with 2 Sn. Through its 4 Te, Sn shares edges with 2 Zn. That count leaves out Rb.", "The relaxed crystal is itself among the listed phases, one from Alexandria.", "No moments survive from a start with parallel spins.", "The band gap is indirect, from a point near k = (0.17, 0.17, 0) to the zone-boundary point k = (1, 0, 0). The least direct gap lies at the zone-boundary point k = (1, 0, 0). Here k is in the reciprocal axes of the conventional cell."], "on_the_method": {"known_error": "On compounds with a large volume per atom in our tests, it missed measured formation enthalpies by 0.06 eV per atom and volumes by 1.7% on average. Its competing phases and elements may have used any of our builds. Put on one zero, their energies agreed within 0.13 meV per atom in nine of ten, but about one magnetic run in fifty ended in another state."}}, "run_times": {"relaxation_and_ground_state": ["r²SCAN+rVV10 single point, 3 runs (8 atoms): from 9 s (3×3×3 k-mesh) to 19 s (192 k-points) on 4 vCPUs, summing to 42 s.", "r²SCAN+rVV10 relaxation (8 atoms, 32 k-points, 5 steps): 15 s on 4 vCPUs (Intel Xeon 6975P-C).", "r²SCAN+rVV10 single point with band energies, 2 runs (8 atoms, 32 k-points): 16 s (bands at 12 k-points) and 24 s (bands at 36 k-points) on 4 vCPUs (Intel Xeon).", "r²SCAN+rVV10+SOC single point with band energies (8 atoms, 3×3×3 k-mesh, bands at 10 k-points): 24 s on 4 vCPUs (Intel Xeon 6975P-C).", "r²SCAN+rVV10+SOC single point with band energies (8 atoms, 3×3×3 k-mesh, with a search for the band edges over many further k-points): 6 s on 16 vCPUs (AMD EPYC).", "Together these used 9.7 vCPU-minutes."]}}